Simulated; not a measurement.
{"material": "amorphous SiO₂/largely crystalline HfO₂ with an oxide layer of 50% Dy and 50% Pa", "family": "dipole layers between amorphous silica and largely crystalline hafnia", "design": {"dopant": "Dy", "codopant": "Pa", "share": 50}, "added_cations_1e14_per_cm2": {"Dy": 3.63, "Pa": 3.63}, "method": "Learned potentials made this structure. NEP89 quenched the two films, and PET-MAD relaxed them, and then, with every mass set to 25 u, melted the middle of the stack at 5000 K, held it at 3200 K for 4.5 ps, cooled it to 1400 K in 9 ps and then to 100 K, and relaxed it. r²SCAN in our DFT code at 500 eV (PAW, Γ point, dipole correction) then relaxed it for up to 12 steps, towards 0.12 eV/Å. Atoms tagged 0 stayed where the potentials put them, and those tagged 2 moved as one body. The undoped stacks' and crystalline oxides' values were calculated beforehand in our DFT code, with the same PAW files. A threshold shift is the vacuum step of a blank, which is the same stack with a layer of HfO₂, less this stack's. The learned potential is poor for open 4f shells, so it melted Y in place of Dy, and only the DFT relaxation tells the two apart. There Dy is trivalent, with its 4f electrons held in the core, so their levels are left out of the gap.", "check_against_measurements": "This method missed its check: for six elements, differences between mean shifts were 0.32 V off, where 0.25 was allowed and predicting no change gives 0.44. That supports a large change's direction, and not its size. The other quantities are unchecked. Measured with Dy alone, in other stacks: about −0.25 V from a 1 nm cap, of which an unknown share reached the interface (Van Elshocht et al., Journal of Vacuum Science and Technology B 27, 209, 2009). No measured shift was compared for Pa.", "limits": "There is no silicon channel, gate metal or fixed charge, and the layer was put at the interface by hand. The potentials have no explicit long-range electrostatics. PET-MAD's energies favour large dipoles more than r²SCAN's do, so it probably exaggerates differences between layers. The slab's free faces can set its gap. The melt's height is fixed by an assumed volume for each oxide, which the added thickness mostly repeats.", "note": "This is one small glass. Its step scatters from glass to glass by 0.6 to 1.2 V, depending on the layer, so only the mean of many is a prediction. A state's shares are as our DFT code divides it among the atoms, and another division would give other shares.", "caution": "Some of these results are doubtful; see the notes after them.", "zero_of_the_shifts": "The blank only adds HfO₂ to HfO₂, which should shift nothing, yet its vacuum step lies 0.26 ± 0.05 V from that of the stack with no layer, for an unknown cause. So the zero of these shifts is unsure by about that much, and those from the blank were mostly more negative than the measured ones. This layer's mean shift is negative from the blank and positive from the stack with no layer, so the calculation doesn't show which way it moves a threshold.", "threshold_shift_of_all_cells_V": {"mean": -0.192, "standard_error": 0.068, "cells": 128, "mean_from_the_stack_with_no_layer": 0.073}, "r2SCAN": {"vacuum_step_hafnia_less_silica_eV": -2.217, "slab_gap_eV": 2.657, "highest_filled_state_shares": {"Si": 0.0, "O": 0.94, "Hf": 0.02, "Dy": 0.02, "Pa": 0.02}, "lowest_empty_state_shares": {"Si": 0.0, "O": 0.1, "Hf": 0.01, "Dy": 0.0, "Pa": 0.88}, "threshold_shift_V": 0.601, "largest_force_left_eV_per_angstrom": 0.085, "dopants": {"Dy": {"effective_coordination_number": 5.85, "oxygen_bond_angstrom": 2.275, "share_of_its_oxygens_on_Si": 0.35, "share_of_its_oxygens_on_Hf": 0.52}, "Pa": {"effective_coordination_number": 5.7, "oxygen_bond_angstrom": 2.204, "share_of_its_oxygens_on_Si": 0.26, "share_of_its_oxygens_on_Hf": 0.61}}, "Si_O_Si_bridges": 43, "oxygens_on_one_Si": 10, "O_O_bonds": 0}, "structure_from_the_learned_potentials": {"cell_angstrom": [10.5, 10.5, 30.0], "elements": "Si O Si O O O O O O Si O O O O Si Si O Si O Si O O O O Si O Si Si O O Si O O Si Si Si O O O Si O Si O O O Si Si Si Si O O O O O O O O O O O Si Si O O Si O O Si O O O O Hf O O O O O O O O O O O Hf Hf Hf O Hf O O O O O Hf Hf O O Hf O Hf O O O Hf O O O O Hf Hf O O Hf O O O O Hf Hf O O Hf Hf O O Hf O O Hf O O O Hf Hf O O O Hf O Hf O Hf O O O Dy O Dy Pa O O Dy O Dy Pa O O O O O O Pa O O O O Pa", "tags": "111010101100101011100001100001100000100110101101111001101110001000011100111121222112111212221112212122221211222122212111211211122111122112212222111111111111111111111111", "positions_angstrom": [[3.889, 2.344, 14.296], [0.198, 1.269, 13.294], [2.372, 8.578, 11.788], [9.895, 1.526, 6.41], [3.416, 2.094, 12.758], [2.95, 8.216, 5.687], [3.499, 8.155, 12.847], [3.954, 6.67, 9.112], [9.396, 9.733, 12.203], [0.166, 0.219, 12.053], [7.539, 0.433, 5.641], [5.524, 9.154, 5.612], [1.389, 7.255, 11.858], [8.316, 4.594, 8.053], [7.825, 9.662, 11.755], [4.426, 3.384, 8.935], [2.97, 4.597, 11.923], [7.214, 4.751, 9.24], [1.94, 2.545, 10.634], [0.412, 2.685, 6.952], [1.203, 8.597, 7.599], [1.874, 0.763, 8.577], [1.94, 2.366, 6.536], [7.061, 6.312, 9.715], [6.369, 7.188, 10.898], [10.326, 4.081, 6.388], [7.068, 9.426, 6.083], [8.041, 10.284, 8.682], [0.317, 2.795, 8.581], [5.534, 8.384, 10.193], [9.949, 2.588, 13.876], [9.375, 7.399, 7.633], [2.1, 6.208, 7.182], [9.219, 7.242, 6.015], [4.06, 9.236, 6.342], [2.875, 1.327, 7.387], [6.041, 8.889, 18.81], [3.12, 4.274, 8.607], [8.546, 5.795, 5.69], [8.73, 4.625, 11.836], [4.023, 3.981, 14.46], [1.636, 7.568, 6.409], [7.423, 8.024, 11.888], [5.764, 4.244, 8.582], [7.839, 4.032, 10.576], [3.199, 3.058, 11.486], [8.265, 1.59, 6.518], [4.173, 8.254, 9.354], [0.452, 6.655, 10.676], [4.491, 2.982, 10.498], [7.704, 10.084, 10.201], [0.289, 7.352, 5.482], [3.415, 0.221, 6.343], [9.804, 5.701, 11.223], [2.956, 8.805, 10.274], [9.588, 9.929, 8.346], [7.868, 5.325, 12.975], [2.736, 1.916, 15.399], [0.825, 9.108, 14.985], [7.849, 1.303, 8.097], [10.303, 8.498, 8.396], [2.657, 5.803, 8.656], [1.4, 5.876, 9.644], [7.112, 9.356, 7.715], [8.732, 4.411, 6.509], [4.313, 8.902, 7.893], [8.168, 8.371, 5.481], [1.021, 1.737, 9.601], [0.03, 0.909, 10.575], [10.385, 7.984, 9.92], [4.19, 2.051, 8.033], [7.878, 3.098, 6.016], [7.668, 10.085, 19.139], [0.713, 8.554, 20.309], [0.713, 6.008, 20.793], [4.231, 5.498, 16.927], [0.731, 4.358, 24.518], [0.874, 5.532, 16.947], [4.233, 4.358, 24.518], [0.732, 9.607, 24.519], [9.484, 1.949, 22.509], [2.489, 6.452, 18.882], [5.557, 3.766, 19.378], [7.732, 9.606, 24.518], [4.423, 10.28, 18.957], [1.235, 7.182, 15.78], [5.947, 7.505, 20.397], [4.234, 9.607, 24.518], [2.44, 7.503, 20.511], [5.983, 9.924, 22.699], [5.981, 1.951, 22.509], [9.484, 9.924, 22.698], [9.338, 0.902, 18.875], [4.053, 8.659, 20.225], [0.828, 5.079, 18.86], [2.482, 8.456, 24.089], [4.229, 7.166, 24.456], [9.67, 7.132, 15.432], [9.484, 3.207, 24.091], [6.141, 0.99, 18.77], [4.233, 5.792, 22.988], [7.735, 4.357, 24.519], [7.735, 7.165, 24.459], [4.234, 1.917, 24.465], [9.38, 7.411, 20.317], [2.482, 4.676, 22.7], [4.546, 9.84, 16.934], [9.213, 8.837, 18.642], [9.484, 4.671, 22.696], [5.983, 3.206, 24.092], [9.484, 8.456, 24.09], [7.751, 0.817, 20.846], [0.733, 7.165, 24.462], [4.234, 0.545, 22.993], [2.477, 7.202, 22.505], [4.229, 6.092, 20.814], [0.734, 1.916, 24.464], [10.381, 3.281, 19.018], [7.53, 4.842, 19.091], [0.58, 10.095, 18.966], [2.485, 1.954, 22.51], [2.511, 3.9, 18.399], [9.572, 2.104, 20.454], [2.483, 3.208, 24.093], [0.545, 0.725, 20.774], [8.036, 3.691, 17.429], [4.085, 5.067, 18.838], [5.984, 4.674, 22.7], [5.984, 7.2, 22.507], [6.062, 2.13, 20.418], [7.633, 6.088, 20.83], [9.318, 5.935, 18.915], [5.174, 1.545, 14.714], [7.734, 0.542, 22.991], [0.732, 5.794, 22.989], [3.125, 7.951, 16.02], [2.105, 5.867, 14.555], [7.733, 1.915, 24.461], [0.734, 0.544, 22.992], [7.717, 8.613, 20.649], [7.735, 5.791, 22.989], [9.486, 7.199, 22.507], [5.983, 8.457, 24.088], [2.484, 9.928, 22.701], [0.328, 0.756, 16.813], [6.894, 0.108, 12.594], [6.977, 0.617, 14.621], [5.421, 6.905, 14.55], [7.633, 6.99, 14.218], [9.431, 9.132, 16.133], [1.559, 9.915, 12.146], [8.069, 0.318, 16.793], [2.359, 4.085, 16.009], [2.469, 0.082, 18.496], [2.424, 10.255, 16.153], [5.105, 7.6, 16.629], [5.432, 6.24, 11.805], [0.892, 8.664, 17.42], [8.627, 2.067, 14.724], [7.887, 3.341, 20.371], [5.988, 6.254, 18.791], [7.076, 7.487, 16.486], [3.861, 6.014, 13.258], [4.478, 0.885, 20.749], [0.225, 3.266, 15.157], [9.595, 3.444, 12.56], [8.03, 9.15, 14.621], [9.406, 2.27, 16.909]]}, "structure_after_r2SCAN": {"cell_angstrom": [10.5, 10.5, 30.0], "elements": "Si O Si O O O O O O Si O O O O Si Si O Si O Si O O O O Si O Si Si O O Si O O Si Si Si O O O Si O Si O O O Si Si Si Si O O O O O O O O O O O Si Si O O Si O O Si O O O O Hf O O O O O O O O O O O Hf Hf Hf O Hf O O O O O Hf Hf O O Hf O Hf O O O Hf O O O O Hf Hf O O Hf O O O O Hf Hf O O Hf Hf O O Hf O O Hf O O O Hf Hf O O O Hf O Hf O Hf O O O Dy O Dy Pa O O Dy O Dy Pa O O O O O O Pa O O O O Pa", "tags": "111010101100101011100001100001100000100110101101111001101110001000011100111121222112111212221112212122221211222122212111211211122111122112212222111111111111111111111111", "positions_angstrom": [[3.785, 2.411, 14.326], [0.16, 1.293, 13.274], [2.351, 8.609, 11.759], [9.895, 1.526, 6.41], [3.385, 2.123, 12.774], [2.95, 8.216, 5.687], [3.485, 8.187, 12.817], [3.954, 6.67, 9.112], [9.348, 9.768, 12.171], [0.132, 0.234, 12.034], [7.539, 0.433, 5.641], [5.524, 9.154, 5.612], [1.397, 7.261, 11.855], [8.316, 4.594, 8.053], [7.783, 9.67, 11.732], [4.426, 3.384, 8.935], [2.995, 4.613, 11.912], [7.208, 4.755, 9.233], [1.948, 2.542, 10.63], [0.412, 2.685, 6.952], [1.203, 8.597, 7.599], [1.874, 0.763, 8.577], [1.94, 2.366, 6.536], [7.016, 6.309, 9.74], [6.318, 7.186, 10.912], [10.326, 4.081, 6.388], [7.068, 9.426, 6.083], [8.041, 10.284, 8.682], [0.317, 2.795, 8.581], [5.492, 8.39, 10.218], [9.907, 2.617, 13.831], [9.375, 7.399, 7.633], [2.1, 6.208, 7.182], [9.219, 7.242, 6.015], [4.06, 9.236, 6.342], [2.875, 1.327, 7.387], [5.759, 9.068, 18.765], [3.12, 4.274, 8.607], [8.546, 5.795, 5.69], [8.729, 4.664, 11.821], [3.872, 4.057, 14.476], [1.636, 7.568, 6.409], [7.388, 8.034, 11.89], [5.764, 4.244, 8.582], [7.825, 4.051, 10.586], [3.201, 3.064, 11.475], [8.265, 1.59, 6.518], [4.151, 8.259, 9.346], [0.454, 6.671, 10.662], [4.499, 2.983, 10.503], [7.674, 10.053, 10.182], [0.289, 7.352, 5.482], [3.415, 0.221, 6.343], [9.79, 5.736, 11.197], [2.917, 8.817, 10.244], [9.588, 9.929, 8.346], [7.9, 5.362, 12.983], [2.607, 1.974, 15.387], [0.568, 9.153, 14.923], [7.849, 1.303, 8.097], [10.303, 8.498, 8.396], [2.657, 5.803, 8.656], [1.404, 5.879, 9.65], [7.112, 9.356, 7.715], [8.732, 4.411, 6.509], [4.313, 8.902, 7.893], [8.168, 8.371, 5.481], [1.024, 1.742, 9.593], [0.02, 0.922, 10.563], [10.398, 8.009, 9.928], [4.19, 2.051, 8.033], [7.878, 3.098, 6.016], [7.394, 10.271, 19.049], [0.455, 8.761, 20.226], [0.451, 6.218, 20.712], [3.955, 5.659, 16.889], [0.464, 4.602, 24.43], [0.656, 5.623, 16.865], [3.966, 4.603, 24.43], [0.465, 9.852, 24.431], [9.217, 2.193, 22.421], [2.233, 6.616, 18.808], [5.323, 3.961, 19.31], [7.465, 9.851, 24.43], [4.144, 10.46, 18.924], [1.044, 7.26, 15.67], [5.695, 7.682, 20.309], [3.967, 9.851, 24.43], [2.164, 7.702, 20.416], [5.716, 10.168, 22.611], [5.714, 2.195, 22.421], [9.217, 10.168, 22.61], [9.029, 1.126, 18.789], [3.779, 8.854, 20.177], [0.578, 5.252, 18.776], [2.215, 8.701, 24.001], [3.962, 7.411, 24.368], [9.432, 7.184, 15.412], [9.216, 3.452, 24.003], [5.865, 1.164, 18.691], [3.966, 6.036, 22.9], [7.468, 4.602, 24.431], [7.468, 7.41, 24.371], [3.967, 2.161, 24.378], [9.135, 7.613, 20.227], [2.215, 4.92, 22.612], [4.244, 9.908, 16.924], [8.972, 9.045, 18.563], [9.217, 4.916, 22.608], [5.716, 3.451, 24.004], [9.217, 8.7, 24.002], [7.482, 1.02, 20.761], [0.466, 7.41, 24.375], [3.967, 0.789, 22.905], [2.21, 7.447, 22.417], [3.985, 6.294, 20.729], [0.467, 2.161, 24.376], [10.138, 3.456, 18.923], [7.281, 5.016, 18.997], [0.316, 10.308, 18.874], [2.218, 2.199, 22.422], [2.271, 4.044, 18.378], [9.302, 2.312, 20.364], [2.216, 3.453, 24.005], [0.269, 0.937, 20.673], [7.815, 3.821, 17.385], [3.82, 5.23, 18.79], [5.717, 4.919, 22.612], [5.717, 7.444, 22.419], [5.812, 2.32, 20.33], [7.363, 6.291, 20.735], [9.071, 6.124, 18.836], [5.102, 1.678, 14.773], [7.467, 0.786, 22.903], [0.465, 6.038, 22.901], [2.93, 8.06, 15.838], [1.929, 5.897, 14.499], [7.466, 2.16, 24.373], [0.467, 0.788, 22.904], [7.47, 8.813, 20.555], [7.468, 6.035, 22.901], [9.219, 7.444, 22.419], [5.716, 8.701, 24.001], [2.217, 10.172, 22.613], [0.06, 0.79, 16.809], [6.796, 0.126, 12.501], [6.883, 0.715, 14.492], [5.298, 6.847, 14.639], [7.476, 7.066, 14.138], [9.189, 9.168, 16.108], [1.52, 9.922, 12.151], [7.853, 0.474, 16.672], [2.183, 4.164, 15.989], [2.205, 0.242, 18.428], [2.154, 10.309, 16.106], [4.903, 7.759, 16.589], [5.404, 6.289, 11.899], [0.673, 8.748, 17.363], [8.528, 2.149, 14.613], [7.631, 3.549, 20.301], [5.747, 6.45, 18.664], [6.897, 7.937, 16.407], [3.74, 6.053, 13.266], [4.205, 1.109, 20.673], [0.113, 3.273, 15.164], [9.628, 3.492, 12.52], [7.974, 9.244, 14.474], [9.161, 2.374, 16.831]]}, "notes_on_the_results": {"known_limit": "Where our DFT code holds a lanthanide's 4f shell in the core, it uses pslibrary's PAW files with an added f projector. That projector was set by agreement with VASP, so a repeat in VASP isn't wholly independent. "}, "run_times": ["melt and quench of 2 cells with the learned potential PET-MAD, 64 runs (168 atoms): 2,068 to 5,717 s each on 4 vCPUs (AMD EPYC, Intel Xeon).", "r²SCAN relaxation in our DFT code, 128 runs (168 atoms): 324 to 1,745 s each on 16 vCPUs (AMD EPYC, Intel Xeon).", "HSE06 single point in our DFT code, 4 runs (168 atoms): 558 to 1,203 s each on 16 vCPUs (AMD EPYC, Intel Xeon)."]}